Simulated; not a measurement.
{"formula": "Sr2Pb", "space_group": "Pnma", "property": "Seebeck coefficient against doping and temperature", "of": {"carriers": "holes"}, "method": {"name": "Boltzmann equation at a constant relaxation time, on HSE06's bands with spin–orbit coupling, as our own script fitted them to its levels and r²SCAN's", "program": "The DFT code and BoltzTraP2 26.3.1", "known_error": "In our tests on 16 doped crystals with gaps under 1 eV in r²SCAN, it missed 66 measured coefficients by 20 μV/K in the median, and nine in ten by under 70."}, "notes": ["BoltzTraP2 interpolated the bands from 97 k-points that symmetry leaves distinct, and misses further points near the edges by about 6 meV.", "The undoped values hang on the gap, and the coefficient above all on the assumption that electrons and holes have the same relaxation time. At 300 K they hold only for a perfect crystal, since a real one's defects can outnumber so few carriers.", "Each mass is that of one parabolic band with as many holes and the same conductivity or Seebeck coefficient. Those are of the holes alone, and count the undoped crystal's own among them.", "While one sign of carrier conducts, the coefficient depends on how the relaxation time changes with energy, and not on its length. The second set of values has scattering in proportion to the density of states, which in doped crystals missed measurements by more, nearly always falling short, and sometimes had the wrong sign.", "The highest power factor is sought among the dopings of 10¹⁷ to 10²¹ per cm³ that give the coefficient the carriers' own sign, and leave the Fermi level within 0.5 eV of the gap.", "Doping only moves the Fermi level in the static crystal's bands, which is crude at 10²¹ per cm³. Phonon drag and polarons are left out, and whether the crystal can be so doped or so heated isn't calculated.", "The remaining notes are on the crystal's structure and ground state.", "The ground state's two gaps alone don't show whether spin–orbit coupling has inverted the bands.", "Without spin–orbit coupling, the gap in r²SCAN of a compound of Pb, Bi or Po can be far wider than the real one, as it is in PbTe and Bi₂Te₃.", "With spin–orbit coupling a gap in r²SCAN is usually too narrow, unless the bands are inverted, so it needn't be nearer the real one than the gap without."], "caution": "Some of these results are doubtful; see the notes after them.", "structure": {"cell": {"a": 8.518, "b": 5.429, "c": 10.152}, "sites": [["Sr", "4c", 0.0198, 0.25, 0.1797], ["Sr", "4c", 0.1548, 0.25, 0.575], ["Pb", "4c", 0.2517, 0.25, 0.895]], "relaxed_in": "r²SCAN", "starting_structure": "a measured one from the Crystallography Open Database"}, "values": {"net_doping_per_cm3": [1e+18, 1e+19, 1e+20, 1e+21], "seebeck_coefficient_microvolt_per_K": {"300 K": [318, 188, 77, 15], "600 K": [-66, 223, 143, 39], "900 K": [-120, -24, 179, 69]}, "seebeck_coefficient_with_scattering_by_density_of_states_microvolt_per_K": {"300 K": [-25, 46, -6, -44], "600 K": [-138, -192, -30, -54], "900 K": [-74, -109, -157, -77]}, "seebeck_coefficient_by_axis_microvolt_per_K": {"a": {"300 K": [333, 186, 72, -19], "600 K": [30, 251, 130, -11], "900 K": [-6, 92, 167, 13]}, "b": {"300 K": [240, 188, 112, 63], "600 K": [-181, 138, 208, 110], "900 K": [-229, -169, 223, 140]}, "c": {"300 K": [207, 238, 101, 68], "600 K": [-174, 86, 188, 110], "900 K": [-200, -158, 201, 143]}}, "conductivity_over_relaxation_time_1e18_per_ohm_m_s": {"300 K": [0.15, 1.2, 6.2, 17], "600 K": [0.53, 0.74, 4.5, 15], "900 K": [1.5, 1.3, 3.2, 13]}, "conductivity_over_relaxation_time_by_axis_1e18_per_ohm_m_s": {"a": {"300 K": [0.39, 3.0, 16, 30], "600 K": [0.86, 1.8, 11, 26], "900 K": [2.0, 2.1, 7.1, 22]}, "b": {"300 K": [0.043, 0.27, 1.7, 13], "600 K": [0.4, 0.27, 1.6, 12], "900 K": [1.4, 1.0, 1.5, 11]}, "c": {"300 K": [0.021, 0.15, 1.3, 7.0], "600 K": [0.34, 0.19, 0.99, 6.5], "900 K": [0.97, 0.71, 0.9, 6.0]}}, "undoped_seebeck_coefficient_microvolt_per_K": {"300 K": -146, "600 K": -111, "900 K": -129}, "undoped_seebeck_coefficient_with_scattering_by_density_of_states_microvolt_per_K": {"300 K": -255, "600 K": -113, "900 K": -70}, "undoped_seebeck_coefficient_by_axis_microvolt_per_K": {"a": {"300 K": -51, "600 K": -36, "900 K": -18}, "b": {"300 K": -246, "600 K": -192, "900 K": -233}, "c": {"300 K": -274, "600 K": -173, "900 K": -203}}, "undoped_conductivity_over_relaxation_time_1e18_per_ohm_m_s": {"300 K": 0.074, "600 K": 0.63, "900 K": 1.5}, "undoped_conductivity_over_relaxation_time_by_axis_1e18_per_ohm_m_s": {"a": {"300 K": 0.12, "600 K": 0.94, "900 K": 2.0}, "b": {"300 K": 0.052, "600 K": 0.51, "900 K": 1.5}, "c": {"300 K": 0.049, "600 K": 0.44, "900 K": 1.0}}, "undoped_carriers_of_each_sign_per_cm3": {"300 K": 8.5e+16, "600 K": 1.2e+18, "900 K": 7.6e+18}, "fermi_level_below_the_valence_band_top_eV": {"300 K": [-0.03, 0.04, 0.14, 0.33], "600 K": [-0.13, -0.04, 0.1, 0.3], "900 K": [-0.18, -0.13, 0.03, 0.27]}, "conductivity_mass_in_electron_masses": {"300 K": [0.19, 0.24, 0.45, 1.7], "600 K": [0.43, 0.45, 0.62, 1.9], "900 K": [0.77, 0.78, 0.93, 2.1]}, "seebeck_mass_in_electron_masses": {"300 K": [0.33, 0.4, 0.58, 0.49], "600 K": [0.53, 0.55, 0.62, 0.65], "900 K": [0.67, 0.68, 0.71, 0.79]}, "highest_power_factor_over_relaxation_time_1e10_W_per_m_K2_s": {"300 K": 4.6, "600 K": 9.4, "900 K": 12}, "doping_at_that_power_factor_per_cm3": {"300 K": 3e+19, "600 K": 8e+19, "900 K": 2e+20}, "seebeck_coefficient_at_that_power_factor_microvolt_per_K": {"300 K": 133, "600 K": 157, "900 K": 149}, "gap_of_these_bands_eV": 0.12}, "ground_state": {"method": "r²SCAN", "program": "dft", "energy_above_hull_meV_per_atom": 0, "magnetic_order": "none"}, "notes_on_the_results": {"notes": ["The bands are r²SCAN's, corrected by a fit to HSE06's own levels at 48 k-points. Near the edges the fit misses a point that is left out of it by about 18 meV, on average.", "The bands have a gap of 0.12 eV, against a gap of 0.26 eV in r²SCAN with spin–orbit coupling. A narrow gap or an overlap can change much with the method, and these results with it. HSE06 was made self-consistent on a thin k-mesh, which can widen a narrow gap by about 0.05 eV.", "Within 0.3 eV of their top, the valence bands have maxima at Γ (one valley).", "The undoped crystal's own electrons and holes change the coefficient by 10 μV/K or more up to 10¹⁸ per cm³ at 300 K, up to 10¹⁹ at 600 K and up to 10²⁰ at 900 K, and the second set's often at heavier doping and lower temperature too. Those values, of which some even have their sign reversed, hang on the gap, and on giving electrons and holes the same relaxation time.", "The values without an axis are for grains of all orientations side by side. It can conduct under 5% as well along c as it does at best, so the coefficient there is of little use, and a few carriers of the other sign can set it."]}, "run_times": {"this_property": ["r²SCAN+SOC single point with band energies, 7 runs (12 atoms, 54 k-points): from 16 s (bands at 6 k-points) to 45 s (bands at 69 k-points) on 16 vCPUs, summing to 3.5 min.", "Gaussian-process model of a hybrid's correction to the bands, 4 runs: 1 to 2 s each on 4 vCPUs (Intel Xeon), summing to 7 s.", "HSE06+SOC single point with band energies, 4 runs (12 atoms, 12 k-points, light settings): from 62 s to 64 s (both of those: bands at 9 k-points) on 32 vCPUs (AMD EPYC), summing to 4.2 min.", "BoltzTraP2, band interpolation and Boltzmann transport (12 atoms, 12 bands, 97 irreducible k-points): 5 s on 4 vCPUs (Intel Xeon).", "BoltzTraP2, band interpolation and search for valleys (12 atoms, 12 bands, 97 irreducible k-points): 3 s on 4 vCPUs (Intel Xeon).", "Together these used 3.2 vCPU-hours."]}}